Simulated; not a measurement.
{"property": "capture of carriers at a defect's level", "host": "wurtzite AlN", "formula": "AlN", "space_group": "P6_3mc", "defect": "Zr on a site of Al next to an interstitial H", "symbol": "Zr_Al–H_i", "level": "(+1/0)", "series": ["Capture at the levels of Zr_Al–H_i in wurtzite AlN", "Capture at the (+1/0) level of Zr_Al in wurtzite AlN, alone and with a neighbouring defect", "Capture at the (+1/0) level of H_i in wurtzite AlN, alone and with a neighbouring defect"], "method": "Every value is calculated by DFT, and not measured, in our plane-wave PAW DFT code. Each is under its method's name: the screened hybrid HSE06; DD-r²SCAN, which is r²SCAN with a share of 1/ε∞ = 0.236 of unscreened exact exchange; the middle-range hybrid HISS; or plain r²SCAN, whose gap is too narrow. The cell has 160 sites, on r²SCAN's lattice, with one mean-value k-point and smooth cutoffs centred on 480 eV (HSE06 and HISS) and 510 eV (DD-r²SCAN and r²SCAN). Each charge's start came from a search of many sites, shapes and spins in r²SCAN and HSE06, on an earlier build. HSE06 relaxed those starts. To find two states that a downhill path joins, one charge's structure is then given the other charge and relaxed. Each method relaxed both states at those spins, and followed each along the line through the minima, with closed shells kept unpolarised. Lower electronic states were searched for at both minima's structures, and not at the other points. The points take a looser SCF tolerance than the default, which moved a test's energy by under 0.2 meV. Where the carrier leaves its orbital on the defect, the difference of the two curves is extended as a straight line. Levels have Kumagai and Oba's correction (Phys. Rev. B 89, 195205), and count from that method's own band edges. The ions beyond the cell are added, as a second vibration that a point charge displaces, to the relaxation energies, Huang–Rhys factors, light, barriers and cross-sections. Cross-sections follow Alkauskas, Yan and Van de Walle (Phys. Rev. B 90, 075202), on each method's anharmonic curves. All take HSE06's electron–phonon coupling with the bands within 26 meV of the edge, uncorrected for the cell's charge, and a point charge's Sommerfeld factor at HSE06's harmonic mean mass. That analysis is by our own code. There is no spin–orbit coupling, dispersion term, vibrational entropy or narrowing of the gap by vibrations.", "lab_check": {"result": "This kind missed most of the marks that were set before it was compared with measurements. Only its levels passed. The figures are HSE06's, mostly for Si, Ge and GaN, and no gate oxide or silicon nitride was checked.", "levels": "Passed in HSE06 and DD-r²SCAN, and missed in the other two. 55 of 57 were found, and missed by 0.13 eV on average (10% of the gap), and by up to 0.67. DD-r²SCAN's missed by 0.13, HISS's by 0.18 and r²SCAN's by 0.28. Differences within a host missed by 0.14 eV, which is 90% of their mean size, though those over 0.2 eV had the right sign in 93% of pairs. The only three in oxides (Ga₂O₃ and ZnO) were all about 0.4 eV too shallow (34 to 71% of their depth). HSE06's gaps of GaN and AlN are 8% too narrow, and the other hybrids' 5 to 16% too wide. Oxides' gaps may be further off.", "relaxation_energies": "Missed. 20 were too large by 0.17 eV on average (53% of the measured mean), as an offset and not a factor, and the other hybrids' were larger still. In GaN about 0.07 eV of that comes from how the measured ones are defined. Changes within a host were good to 28%, and those over 0.1 eV had the right sign in 96% of pairs. Ten phonon energies were 37% too low, largely as they leave out the ions beyond the cell.", "light": "Missed. All 16 energies were too low, by 0.45 eV on average (17%; DD-r²SCAN's missed by 12% and HISS's by 11%) and by up to 1.3 in ZnO, though changes over 0.2 eV within a host all had the right sign. Ten widths in GaN were within 11% on average, but their order was unreliable.", "cross_sections": "Missed badly. 30 of 44 got a value. The 16 that release under three times their relaxation energy were off by a median factor of 10, and by up to 10⁵. The other 14 were off by a median factor of about 6,000, and by up to 10¹⁰ or more, nearly all too low, as were all 7 at attractive centres.", "barriers": "Missed. The cross-sections' own had a value for only 11, which missed by 0.02 eV on average, or as much as their size. Of the 16 classical barriers on the curves, 8 were under 0.1 eV, and the rest were 0.12 to 2.3 eV. So a high barrier or a small cross-section here doesn't show that the real capture is slow."}, "known_error": "A random sample, of 69 levels of 25 defects, was repeated in HSE06 in a cell about twice as large, at one k-point. In gaps over 2 eV the levels moved by 0.3% of the gap on average, the relaxation energies by 1.5% of their mean and the barriers by 5% of theirs. In narrower gaps those were 1.3%, 7% and 27%, the last mostly in a few cases. Cross-sections typically moved under twofold, but at worst by over 10⁵ (in Ge). By the later, fuller set of those repeats, about one in nine distances between the minima, and one in seven Huang–Rhys factors, moved by 10% or more. Searching 26 crossings in all coordinates changed their barriers by about 20% of their mean, and lowered 5 by over 0.1 eV. In a small cell, VASP's HSE06 repeated 172 sums of the two relaxation energies to 0.3% of their mean in the wider gaps, and to 0.5% in the narrower. In one more it ended in another electronic state, and was 55% higher. A barrier that rests on an extended curve is rough. Searching 61 defects again, with three times the random moves, found a lower state at 7 of their 183 stable charges (4%).", "definitions": "Q is the mass-weighted distance along the straight line from the higher charge's minimum (x = 0) to the lower's (x = 1). A charge's relaxation energy is its energy at the other's structure above its own minimum. Its phonon energy is from the cell's curvature along Q about that minimum, and its Huang–Rhys factor counts the phonons in its relaxation. A barrier on the curves is the least classical energy at which the two states meet, with the carrier at its band's edge. Tunnelling or a crossing off the line can make a real activation energy far lower, and a repulsive centre's field adds to it. Marcus's is (released − λ)²/4λ, for the mean relaxation energy λ, where the two are within twofold. A capture is inverted if it releases more than the final charge's relaxation energy. Light's energies are vertical ones, between the level and that band's edge. They're given where they lie in the gap and both charges keep the carrier on the defect, and don't show that it glows. A width is at half height, for a Gaussian. It takes one vibration along the line for all those in the cell, and so is narrower than they would give wherever soft and stiff ones both take part. A cross-section is for direct capture by many phonons alone, into one final structure, and is the coefficient over √(3kT/m), with the density-of-states mass. It leaves out capture through excited or hydrogen-like states, other vibrations, Auger capture and light, so a real one can be far larger. The carrier is taken to be in its band, though many oxides trap holes by themselves. A host's atom between the sites, with an empty site beside it, has sometimes just swung aside by about 1 Å, with its bonds whole. A small v is a vacancy.", "notes_with_values_in_HSE06_unless_they_name_another_method": ["Some of these results are doubtful; see the notes after them."], "band_gap_eV": {"HSE06": 5.59, "DD-r²SCAN": 6.65, "HISS": 6.62, "r²SCAN": 4.91}, "level_above_valence_band_eV": {"HSE06": 1.34, "DD-r²SCAN": 1.79, "HISS": 1.67, "r²SCAN": 0.86}, "distance_between_the_minima_u½Å": {"HSE06": 1.34, "DD-r²SCAN": 1.37, "HISS": 1.39, "r²SCAN": 1.28}, "longest_move_of_an_atom_Å": {"HSE06": 0.28, "DD-r²SCAN": 0.3, "HISS": 0.31, "r²SCAN": 0.24}, "part_of_each_relaxation_energy_from_ions_beyond_the_cell_eV": 0.2, "states": [{"charge": 1, "net_spin_μB": 1, "structure_in_HSE06": "One Zr lies on a 4-fold site of Al, with 5 N at 2.04 to 2.90 Å and 1 H at 2.09 Å. One H lies between the sites, with 3 Al at 2.01 to 2.38 Å, 4 N at 2.04 to 2.29 Å and 1 Zr at 2.09 Å. Those two atoms are 2.09 Å apart.", "relaxation_energy_eV": {"HSE06": 0.95, "DD-r²SCAN": 1.04, "HISS": 1.12, "r²SCAN": 0.81}, "phonon_energy_meV": {"HSE06": 62, "DD-r²SCAN": 63, "HISS": 65, "r²SCAN": 58}, "Huang_Rhys_factor": {"HSE06": 14.0, "DD-r²SCAN": 15.0, "HISS": 16.0, "r²SCAN": 12.0}}, {"charge": 0, "net_spin_μB": 0, "structure_in_HSE06": "One Zr lies on a 4-fold site of Al, with 1 H at 1.86 Å and 5 N at 2.04 to 2.92 Å. One H lies between the sites, with 2 Al at 1.81 to 1.82 Å and 1 Zr at 1.86 Å. Those two atoms are 1.86 Å apart.", "relaxation_energy_eV": {"HSE06": 1.29, "DD-r²SCAN": 1.4, "HISS": 1.47, "r²SCAN": 1.14}, "phonon_energy_meV": {"HSE06": 73, "DD-r²SCAN": 75, "HISS": 76, "r²SCAN": 71}, "Huang_Rhys_factor": {"HSE06": 17.0, "DD-r²SCAN": 18.0, "HISS": 19.0, "r²SCAN": 15.0}}], "electron_capture": {"reaction": "Zr_Al–H_i(+1) + e⁻ → Zr_Al–H_i(0)", "centre": "attractive", "energy_released_eV": {"HSE06": 4.26, "DD-r²SCAN": 4.86, "HISS": 4.95, "r²SCAN": 4.05}, "Marcus's_barrier_eV": {"HSE06": 2.2, "DD-r²SCAN": "over 2.5", "HISS": "over 2.5", "r²SCAN": 2.43}, "emitted_light_eV": {"HSE06": 2.97, "DD-r²SCAN": 3.45, "HISS": 3.48, "r²SCAN": 2.91}, "its_width_at_0_K_eV": {"HSE06": 0.77, "DD-r²SCAN": 0.81, "HISS": 0.83, "r²SCAN": 0.73}, "absorbed_light_that_frees_the_carrier_eV": {"HSE06": 5.21, "DD-r²SCAN": 5.89, "HISS": 6.07, "r²SCAN": 4.85}, "doubts_on_the_cross_section": "In HSE06 the capture releases over three times its relaxation energy, where one vibration gives far too little, and other routes usually take over. An attractive centre often captures much faster through its hydrogen-like states.", "direct_multiphonon_cross_section_at_300_K_cm²": {"HSE06": 1.2e-23, "DD-r²SCAN": "under 1e-24", "HISS": "under 1e-24", "r²SCAN": 8.3e-24}, "in_HSE06": {"coupling_eV_per_u½Å": 0.11, "coupling_taken_at": "Zr_Al–H_i(0)", "Sommerfeld_factor_at_300_K": 11.0, "coefficient_at_300_K_cm³_per_s": 2.5e-16, "cross_section_cm²": {"150 K": 4.1e-24, "450 K": 1.1e-22}, "its_activation_energy_near_300_K_eV": 0.1}}, "hole_capture": {"reaction": "Zr_Al–H_i(0) + h⁺ → Zr_Al–H_i(+1)", "centre": "neutral", "energy_released_eV": {"HSE06": 1.34, "DD-r²SCAN": 1.79, "HISS": 1.67, "r²SCAN": 0.86}, "barrier_rests_on_an_extended_curve_in": "r²SCAN", "barrier_on_the_curves_eV": {"HSE06": 0.06, "r²SCAN": 0.0}, "Marcus's_barrier_eV": {"HSE06": 0.01, "DD-r²SCAN": 0.07, "HISS": 0.03, "r²SCAN": 0.0}, "emitted_light_eV": {"HSE06": 0.38, "DD-r²SCAN": 0.75, "HISS": 0.55, "r²SCAN": 0.05}, "its_width_at_0_K_eV": {"DD-r²SCAN": 0.58}, "absorbed_light_that_frees_the_carrier_eV": {"HSE06": 2.62, "DD-r²SCAN": 3.19, "HISS": 3.14, "r²SCAN": 2.0}, "direct_multiphonon_cross_section_at_300_K_cm²": {"HSE06": 3.9e-17, "DD-r²SCAN": 3.2e-18, "HISS": 1.8e-17, "r²SCAN": 1e-16}, "its_range_among_the_hybrids_in_decades": 1.1, "in_HSE06": {"coupling_eV_per_u½Å": 0.0045, "coupling_taken_at": "Zr_Al–H_i(+1)", "Sommerfeld_factor_at_300_K": 1.0, "coefficient_at_300_K_cm³_per_s": 3.7e-10, "cross_section_cm²": {"150 K": 5.3e-17, "450 K": 3.5e-17}, "its_activation_energy_near_300_K_eV": -0.01}}, "agreement_between_methods": {"the_level_lies": {"in the gap's lower half": "HSE06, DD-r²SCAN, HISS and r²SCAN"}, "the_lower_barrier_on_the_curves_is": {"the hole's": "HSE06, DD-r²SCAN, HISS and r²SCAN"}, "the_electron's_capture_is": {"inverted": "HSE06, DD-r²SCAN, HISS and r²SCAN"}, "the_hole's_capture_is": {"inverted": "HSE06, DD-r²SCAN, HISS and r²SCAN"}, "range_of_λ_among_the_hybrids_as_percent_of_its_mean": 14}, "atoms_in_HSE06": {"orbital_that_takes_the_carrier": "By Löwdin's projections at x = 0.5 and one k-point, which can make like atoms differ, it has 36% on H1 (mostly s), 9% on N7 (mostly p), 7% on Zr1 (mostly d), 7% on N5 (mostly p), 6% on N3 (mostly p) and 6% on N4 (mostly p), and 1% on the half of the atoms that is furthest from the defect.", "bonds_and_near_distances_that_change_most_Å_from_+1_to_0": ["Zr1–H1 2.092 → 1.863", "Al2–H1 2.010 → 1.814", "Al1–H1 2.008 → 1.819", "Al1–N8 1.868 → 1.935", "N5–Zr1 2.051 → 2.118", "Al2–N9 1.867 → 1.933"], "columns": "atom | place at x = 0, in Å from the defect's middle | move to x = 1, in Å | moments at x = 0 and 1, in μB | Bader charges likewise", "nearest_atoms": ["Zr1 | -0.80 -0.46 -0.49 | 0.05 0.03 0.01 | 0.09 0.00 | 2.34 2.34", "H1 | 0.80 0.46 0.49 | -0.05 -0.04 -0.28 | 0.29 0.00 | -0.20 -0.72", "Al1 | 0.77 2.26 -0.40 | 0.01 -0.11 0.04 | 0.04 0.00 | 2.49 2.49", "Al2 | 2.34 -0.47 -0.40 | -0.09 0.06 0.04 | 0.04 0.00 | 2.49 2.49", "N1 | 0.87 -1.48 -1.06 | 0.00 -0.04 -0.04 | 0.03 0.00 | -2.25 -2.26", "N2 | -0.84 1.49 -1.06 | -0.03 0.02 -0.04 | 0.03 0.00 | -2.25 -2.26", "N3 | 0.74 2.22 1.52 | 0.01 0.03 0.04 | 0.08 0.00 | -2.42 -2.47", "N4 | 2.30 -0.48 1.52 | 0.03 -0.01 0.04 | 0.08 0.00 | -2.42 -2.47", "N5 | -2.51 -1.45 -1.03 | -0.01 0.00 0.01 | 0.03 0.00 | -2.27 -2.34", "N6 | -0.83 -0.49 1.59 | -0.01 -0.01 0.02 | 0.06 0.00 | -2.25 -2.29", "N7 | 2.31 1.33 -1.01 | 0.06 0.04 -0.04 | 0.06 0.00 | -2.44 -2.47", "Al3 | 2.31 1.33 2.12 | -0.01 -0.01 0.00 | 0.01 0.00 | 2.48 2.48", "N8 | 0.75 4.04 -0.98 | 0.00 -0.05 0.02 | 0.00 0.00 | -2.48 -2.48", "N9 | 3.86 -1.38 -0.99 | -0.04 0.02 0.02 | 0.00 0.00 | -2.48 -2.48"]}, "curves_in_HSE06": {"columns": "x | Q in u½Å | the cell's energy in eV above its own minimum, of Zr_Al–H_i(+1) | of Zr_Al–H_i(0). Brackets mark a point that the curve leaves out, as one charge's electrons are changing their state there or before it, and a dash one that wasn't obtained.", "points": ["-1.77 | -2.37 | 2.584 | 7.017", "-1.29 | -1.73 | 1.396 | 5.124", "-0.85 | -1.14 | 0.602 | 3.488", "-0.42 | -0.56 | 0.146 | 2.129", "0.00 | 0.00 | 0.000 | 1.087", "0.25 | 0.33 | 0.050 | 0.620", "0.50 | 0.67 | 0.197 | 0.279", "0.75 | 1.00 | 0.435 | 0.071", "1.00 | 1.34 | 0.755 | 0.000", "1.35 | 1.81 | 1.336 | 0.144", "1.72 | 2.30 | 2.090 | 0.603", "2.09 | 2.80 | (2.999) | 1.400", "2.49 | 3.33 | – | 2.596"]}, "host_crystal": {"primitive_cell_Å": ["3.1071 0.0000 0.0000", "-1.5536 2.6908 0.0000", "0.0000 0.0000 4.9789"], "supercell_matrix": [[-4, 0, 0], [1, -2, 2], [2, 5, 0]], "nearest_image_Å": 12.4, "means_over_directions_in_r²SCAN": {"optical_permittivity": 4.24, "static_permittivity": 8.23, "mean_longitudinal_optical_phonon_meV": 113}, "masses_of_one_band_and_valley_in_HSE06": {"electron": {"density_of_states": 0.3, "harmonic_mean": 0.3}, "hole": {"density_of_states": 1.6, "harmonic_mean": 0.64}}}, "notes_on_the_results": {"notes_with_values_in_HSE06_unless_they_name_another_method": ["Zr_Al–H_i(+1) is never the lowest charge (a negative U), by at least 1.07 eV: +2 and 0 are equal at 2.41 eV from the valence band's edge."]}, "run_times": ["HSE06 relaxation and search for lower electronic states in our DFT code, 3 runs (161 atoms): 16 to 18 s each on one H100.", "HSE06 in our DFT code: both charges' relaxations, the points of both curves, and the searches for lower electronic states (161 atoms): 142 s on one H100.", "HSE06 relaxation of the perfect supercell, and band edges in the primitive cell, in our DFT code (160 atoms): 16 s on one H200.", "HSE06 electron–phonon couplings with the band edges in our DFT code (161 atoms): 78 s on one H100.", "DD-r²SCAN in our DFT code: both charges' relaxations, the points of both curves, and the searches for lower electronic states (161 atoms): 185 s on one H100.", "DD-r²SCAN relaxation of the perfect supercell, and band edges in the primitive cell, in our DFT code (160 atoms): 17 s on one H200.", "HISS in our DFT code: both charges' relaxations, the points of both curves, and the searches for lower electronic states (161 atoms): 163 s on one H100.", "HISS relaxation of the perfect supercell, and band edges in the primitive cell, in our DFT code (160 atoms): 34 s on one H200.", "r²SCAN in our DFT code: both charges' relaxations, the points of both curves, and the searches for lower electronic states (161 atoms): 503 s on 32 vCPUs (AMD EPYC 9755).", "r²SCAN relaxation of the perfect supercell, and band edges in the primitive cell, in our DFT code (160 atoms): 12 s on one H200."]}